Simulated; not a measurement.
{"formula": "BaCd2Ti2O7", "space_group": "Imm2", "property": "band gap", "method": {"name": "HSE06, without phonons or spin–orbit coupling, but for the values that name the coupling", "program": "dft", "known_error": "In our tests on 25 oxides of early transition metals to which it gave 2 to 4 eV, HSE06 missed the measured gap, mostly an edge of absorption, by 0.4 eV on average, and was usually too wide."}, "notes": ["HSE06's band edges were sought on its k-mesh, at points where the ground state's bands lie at or near their edges, and where its own levels pointed to a narrower gap. So a place that symmetry doesn't fix is usually taken from those bands, and is only rough.", "Coordinates of k are in the reciprocal axes of the conventional cell."], "values": {"band_gap_eV": 3.28, "gap_type": "indirect", "valence_top_at": "near k = (0.47, 0.08, 0.02)", "conduction_bottom_at": "Γ", "least_direct_gap_eV": 4.1, "least_direct_gap_at": "Γ", "band_gap_with_spin_orbit_eV": 3.28}, "structure": {"cell": {"a": 3.827, "b": 16.89, "c": 5.297}, "sites": [["Ba", "2a", 0, 0, 0], ["Cd", "4d", 0, 0.2743, 0.4619], ["Ti", "4d", 0, 0.3935, 0.9762], ["O", "2b", 0, 0.5, 0.8551], ["O", "4d", 0, 0.1117, 0.3968], ["O", "4d", 0, 0.2795, 0.8826], ["O", "4d", 0, 0.3975, 0.3132]], "relaxed_in": "r²SCAN", "starting_structure": "a calculated one from the Alexandria database"}, "ground_state": {"method": "r²SCAN", "program": "dft", "energy_above_hull_meV_per_atom": 64, "band_gap_eV": 2.29, "magnetic_order": "none"}, "notes_on_the_results": {"notes": ["Spin–orbit coupling doesn't change the gap in r²SCAN on this structure, and so is taken not to change HSE06's."]}, "run_times": {"this_property": ["HSE06 single point with band energies (12 atoms, 64 k-points, bands at 6 k-points): 46 s on 16 vCPUs (Intel Xeon).", "r²SCAN+SOC single point with band energies (12 atoms, 64 k-points, with a search for the band edges over many further k-points): 59 s on 16 vCPUs (Intel Xeon).", "Together these used 28 vCPU-minutes.", "Of these, the runs added for a study of the band edges with spin–orbit coupling (methods run: r²SCAN+SOC) used 16 vCPU-minutes.", "A calculation may also rest on runs that weren't added for it."]}}